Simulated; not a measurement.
{"formula": "Hf3ZrPd12", "space_group": "P4/mmm", "property": "Bader charges", "method": {"name": "r²SCAN, with Bader's analysis of the density", "program": "our DFT code", "known_error": "In our tests on over 100 crystals, our DFT code's and VASP's mean charges of an element differed by 0.01 e in the median, and by about 0.3 e at most, in perchlorates, where our DFT code's match a calculation with all the electrons."}, "notes": ["A Bader charge is not an oxidation state: in a salt it's usually smaller, and in an alloy it also counts how the atoms share the space.", "Our own script averages the atoms' charges, and gives any maximum of the density on a bond between two like atoms of a non-metal or metalloid to those atoms.", "Electrons between the atoms, as in an electride, count as an atom's unless the density has a maximum there.", "The values leave out spin–orbit coupling."], "structure": {"cell": {"a": 3.984, "c": 15.951}, "sites": [["Hf", "1a", 0, 0, 0], ["Hf", "2g", 0, 0, 0.2496], ["Zr", "1b", 0, 0, 0.5], ["Pd", "1c", 0.5, 0.5, 0], ["Pd", "1d", 0.5, 0.5, 0.5], ["Pd", "2h", 0.5, 0.5, 0.2494], ["Pd", "4i", 0, 0.5, 0.1247], ["Pd", "4i", 0, 0.5, 0.374]], "relaxed_in": "r²SCAN", "starting_structure": "a calculated one from the Alexandria database"}, "values": {"mean_charges_e": {"Hf": 1.85, "Zr": 1.81, "Pd": -0.61}, "mean_basin_volumes_Å3": {"Hf": 12.4, "Zr": 12.4, "Pd": 17.0}}, "ground_state": {"method": "r²SCAN", "program": "our DFT code", "energy_above_hull_meV_per_atom": 19, "magnetic_order": "none"}, "run_times": {"this_property": ["Our DFT code, r²SCAN single point with Bader charges (16 atoms, 864 k-points): 30 s on 16 vCPUs (Intel Xeon)."]}}